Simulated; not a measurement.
{"formula": "GaAlAs2", "space_group": "P-4m2", "property": "point defect", "of": {"defect": "interstitial Al"}, "method": {"name": "HSE06 supercell at one k-point, with the atoms relaxed from where r²SCAN left them after a search in PBEsol, and corrected for its size, with r²SCAN's changes of energy in a larger supercell of 96 atoms", "program": "VASP 6.6.1, with our DFT code for the band gap and the permittivities, and pydefect 0.10.1 for the correction", "known_error": "This sort of defect wasn't checked systematically, but donors' levels deeper than 0.1 eV were 0.3 eV from measured ones on average, and anion vacancies' 0.5 eV; those tests had no larger supercell and no relaxation in the hybrid."}, "notes": ["Charges from +3 to +1 were calculated, in a supercell of 48 atoms whose images lie 10.6 Å apart. There, at one mean-value k-point, away from Γ, VASP relaxed 22 defect structures with PBEsol, and then, with r²SCAN, the best at each charge that the defect held. A relaxation stops, often at its first step in the second functional, once it is predicted to gain under 4 meV more in the first or 8 meV in the second, and that gain is counted. One that runs out of steps may have up to 50 meV left. The size correction (after Kumagai and Oba) uses a static permittivity of 11.7 to 11.8 by axis.", "Each charge's spin was chosen in PBEsol, at a k-point that splits degenerate levels, so a higher one may be the true one. Only its likeliest places were calculated, so a lower one may have been missed. Only the nearest neighbours are listed, so longer bonds may be left out.", "The remaining notes are on the crystal's structure and ground state.", "The gap in r²SCAN is typically 20 to 30% too narrow, by our tests."], "caution": "Some of these results are doubtful; see the notes after them.", "structure": {"cell": {"a": 4.013, "c": 5.668}, "sites": [["Ga", "1a", 0, 0, 0], ["Al", "1c", 0.5, 0.5, 0.5], ["As", "2g", 0, 0.5, 0.2507]], "relaxed_in": "r²SCAN", "starting_structure": "an ordered model of a disordered alloy, made by putting other elements into a structure from the Materials Project or the Crystallography Open Database and relaxing it with the learned potential PET-OMat"}, "values": {"host_band_gap_eV": 1.84, "stable_charges": null, "transition_levels": [{"charges": "+3/+1", "above_valence_band_eV": 0.35, "below_conduction_band_eV": 1.49}, {"charges": "+1/0", "above_valence_band_eV": null, "below_conduction_band_eV": null}]}, "ground_state": {"method": "r²SCAN", "program": "our DFT code", "energy_above_hull_meV_per_atom": 4, "magnetic_order": "none"}, "notes_on_the_results": {"notes": ["VASP then relaxed the perfect cell and four of the defect's structures in HSE06, on the same lattice. The perfect cell's atoms hardly moved. The valence-band top is the perfect cell's highest level, moved by r²SCAN's step from its k-point to the true top, and the gap of 1.8 eV is HSE06's by our DFT code.", "The study in r²SCAN has these doubts. No charge more negative than +1 was calculated. The defect may rearrange again to take more carriers, so which of those are stable isn't known. The hybrid started only from its structures, so a level beside a charge of 0 isn't settled here either.", "With r²SCAN, VASP also relaxed the states that are stable or nearly so in a larger supercell, of 96 atoms whose images lie 13.9 Å apart, and corrected them likewise. That changed their energies by −0.03 eV at +3, −0.06 eV at +2 and −0.01 eV at +1. HSE06 wasn't run in that cell, and its energies at those charges are given the same changes.", "As the Fermi level rises through the gap, the defect's charge seems to go from +3 to +1, then 0. (+3/+1) lies 0.35 eV above the valence-band top and 1.49 eV below the conduction-band bottom. It takes more than one electron at once (negative U), and there the charge +2 lies 0.26 eV higher. (+1/0) is shallow: no supercell had that charge, and a hydrogen-like model with a calculated band mass of 0.17 free-electron masses binds it by roughly 0.017 eV. No negative state was found to be stable in the gap.", "Counting from the valence-band top, the study from r²SCAN's energies, in the same gap, has (+3/+1) at 0.29 eV; (+1/0) shallow, about 0.017 eV from the conduction-band bottom by a hydrogen-like model. Not all of that study's levels are settled.", "At a charge of +3, it has 4 As at 2.45 to 2.48 Å, 2 Ga at 2.95 to 2.98 Å and 4 Al at 2.96 Å. At a charge of +1, it has 4 As at 2.42 to 2.55 Å and 1 Ga at 2.62 Å, and one Ga atom has moved 2.5 Å away from it.", "The defect's own relaxation in HSE06 gained 0.00 eV at +3, 0.00 eV at +2 and 0.01 eV at +1.", "The following capture's numbers are only for information, and aren't settled, since one of its two states isn't counted as stable. At a charge of +3 the defect can capture an electron from the conduction-band bottom, which frees 1.23 eV. The atoms then move, and give 0.07 eV to phonons, so the emission peaks at 1.15 eV. They relax too little within the cell for the phonons' energy to be told from noise, but by a classical estimate the band is 0.14 eV wide at half its height at 300 K. As it came, that energy is 28 meV, for a Huang–Rhys factor of 2.6, which is only for information. The two states' parabolas cross 4.6 eV up, which is the classical barrier to capture without light. Any error in HSE06's gap passes into these energies. This capture is at the level (+3/+2), 0.62 eV above the valence-band top and 1.23 eV below the conduction-band bottom. That isn't among the levels above, since the state at a charge of +2 misses being stable by 0.26 eV where it comes nearest. In that state, with one unpaired electron, it has 4 As at 2.50 Å, 4 Al at 2.94 Å and 2 Ga at 2.96 Å. With so little relaxation the barrier can't be told from noise either. In our one test, HSE06 put the emission of C in GaN 0.6 eV too low.", "No run was made at a charge of 0, so a deeper state there isn't ruled out. No run was made at a negative charge, since the search stops where PBEsol shows no level of the defect's own for more electrons, so such a state isn't ruled out. At charges of +3 and +1, seven of the structures began with this Al exchanged with a nearby Ga. Low-lying results were relaxed at neighbouring charges too. The promising ones were relaxed with r²SCAN too, and were to count only where they lay over 0.05 eV below the best other structure. In VASP's runs with r²SCAN, in the first supercell, those led to a lower structure than the rest of the search did, by 0.90 eV at +1. At +2 the hybrid was run both on the best of those structures and on the best other one, and took the lower by its own energies. At +1 this Al has taken the place of one Ga, and lies 0.12 Å from that site. So the defect is there really Al on Ga's site, with an interstitial Ga 2.60 Å away. At +1 that Ga has 3 Al at 2.62 Å, 1 Ga at 2.61 Å and 6 As at 2.81 to 2.94 Å. No barrier between the forms was calculated, so a higher one may persist, with other levels. With a shallow or a trapped carrier, the defect keeps the form that it has at the charge which binds that carrier. Not every stable charge has that form, and a level between two forms holds only in equilibrium, since the atoms have to change places. Once this Al has the site of one Ga, and that atom lies about 4.4 Å away or more, the two are taken as separate defects, and aren't counted here. Those may together cost less.", "Another form of this crystal is 1 meV per atom lower, so this one may be unstable to a distortion that this supercell can't hold."]}, "run_times": {"this_property": ["Our DFT code, r²SCAN single point (4 atoms, 96 k-points): 5 s on 4 vCPUs (AMD EPYC).", "Our DFT code, HSE06 single point with band energies (4 atoms, 245 k-points, bands at 2 k-points): 21 s on 16 vCPUs (AMD EPYC).", "Our DFT code, r²SCAN single point with band energies (4 atoms, 245 k-points, bands at 4 k-points): 5 s on 4 vCPUs (AMD EPYC).", "Our DFT code, r²SCAN DFPT Γ-point phonons, permittivity and Born charges with their ground state (4 atoms, 150 k-points, 968-point k-mesh for the density and further k-points of its own for the field's response): 52 s on 4 vCPUs (AMD EPYC).", "pydefect, finite-size charge corrections, 36 runs: 1 to 4 s each on 4 vCPUs, summing to 91 s.", "Its runs, timed or not, include those on the perfect crystal, and the semilocal search for the defect's structures."]}}